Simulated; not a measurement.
{"formula": "BaAu4In6", "space_group": "P-6m2", "property": "Mössbauer parameters", "of": {"nucleus": "197Au"}, "method": {"name": "r²SCAN", "program": "dft", "known_error": "Those of linear gold(I) were 11 to 38% too small, and those of square-planar gold(III) up to 1.9 mm/s off, most of all where the measured one is near zero."}, "notes": ["Spin–orbit coupling is left out, which can move the gradients at and beside Au and In. In our tests it moved some heavy elements' by next to nothing, and Bi's in Bi₂Se₃ by over half.", "The line was fitted to shifts from −1.47 to +2.45 mm/s, so one outside that range may be further off."], "caution": "Some of these results are doubtful; see the notes after them.", "structure": {"cell": {"a": 8.138, "c": 4.509}, "sites": [["Ba", "1a", 0, 0, 0], ["Au", "1c", "1/3", "2/3", 0], ["Au", "3k", 0.7989, 0.2011, 0.5], ["In", "3j", 0.536, 0.464, 0], ["In", "3k", 0.1996, 0.8004, 0.5]], "relaxed_in": "r²SCAN", "starting_structure": "a calculated one from the Alexandria database"}, "values": {"sites": {"Au1": {"isomer_shift_mm_per_s": null, "quadrupole_splitting_mm_per_s": -0.29, "Vzz_1e21_V_per_m2": -2.73, "asymmetry": 0, "Vzz_axis": "along c"}, "Au2": {"isomer_shift_mm_per_s": null, "quadrupole_splitting_mm_per_s": 0.46, "Vzz_1e21_V_per_m2": 4.02, "asymmetry": 0.71, "Vzz_axis": "at right angles to c"}}}, "ground_state": {"method": "r²SCAN", "program": "dft", "energy_above_hull_meV_per_atom": 20, "magnetic_order": "none"}, "notes_on_the_results": {"notes": ["The parameters are for atoms at rest. Velocities are for the γ ray of 77.3 keV. The splitting has the sign of eQVzz, for the ground level's tabulated quadrupole moment Q of +547 mb (Stone, IAEA, INDC(NDS)-0833, 2021). A site's number counts its element's sites in the structure's order.", "At Au1 the isomer shift comes out as +3.45 mm/s.", "At Au2 the isomer shift comes out as +3.28 mm/s.", "At Au2, a coarser mesh of k-points changes the quadrupole splitting by 0.08 mm/s.", "By Löwdin's projections in the DFT code, Au1's d orbitals hold 9.58 electrons, and dxy + dx²−y² − (dxz + dyz)/2 − dz² is +0.01, with z along the axis of Vzz; Au2's d orbitals hold 9.65 electrons, and dxy + dx²−y² − (dxz + dyz)/2 − dz² is −0.04, with z along the axis of Vzz. These counts move charge from anions to cations, so they compare only between sites with like neighbours, and to about 0.03 electron. A positive imbalance makes Vzz more positive, but uneven p orbitals, which aren't counted, often outweigh it.", "The isomer shift is against a source in Pt, from the density at the nucleus by a straight line that is fitted to the measured shifts of 12 sites. It misses those by nearly a fifth of their range, so the shift isn't given as a value."]}, "run_times": {"this_property": ["r²SCAN single point with electric field gradients (11 atoms, 896 k-points): 96 s on 4 vCPUs (Intel Xeon).", "r²SCAN single point with electric field gradients on a coarser k-mesh as a check (11 atoms, 396 k-points): 30 s on 4 vCPUs (Intel Xeon).", "r²SCAN single point (11 atoms, 396 k-points): 54 s on 4 vCPUs (AMD EPYC).", "Together these used 12 vCPU-minutes."]}}